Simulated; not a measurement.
{"formula": "Mn3O4", "space_group": "I4_1/amd", "property": "relaxed structure and formation energy", "method": {"name": "r²SCAN+U (U = 1.7 eV on Mn)", "program": "dft", "known_error": "On oxides and halides with a U in our tests, it missed measured formation enthalpies by 0.03 eV per atom and volumes by 1% on average. Its competing phases and elements may have used any of our builds. Put on one zero, their energies agreed within 0.13 meV per atom in nine of ten, but about one magnetic run in fifty ended in another state."}, "notes": ["A learned potential took the relaxation's first steps, and DFT finished it. No distortion of lower symmetry was looked for, except any that an order of spins or orbitals brings, so the crystal may be unstable against one.", "The hull is built from a list of measured and predicted phases of these elements, in the same method. Most of those were relaxed by a learned potential and then loosely by DFT, which in a few left the potential's cell as it was.", "The energies of the metals with a U, and of O₂, F₂ and Cl₂, each have a shift that is fitted to measured formation enthalpies.", "A label such as Mn1 counts that element's sites, in the structure's order.", "The formation energy is relative to Mn's fitted energy and O₂'s fitted energy.", "In our tests on oxides, the gap in r²SCAN with a U missed measured ones by 0.5 eV on average, and was about as often too wide as too narrow.", "r²SCAN+U can choose the wrong magnetic order, or give one to a crystal that really has none."], "caution": "Some of these results are doubtful; see the notes after them.", "values": {"formation_energy_eV_per_atom": -2.061, "energy_above_hull_meV_per_atom": 0, "band_gap_eV": 1.44, "gap_is_direct": false, "least_direct_gap_eV": 1.47, "density_g_per_cm3": 4.8, "volume_Å3_per_atom": 11.31, "magnetic_order": "antiferromagnetic", "kind_of_order_is_decided_in_this_method": true, "net_moment_μB_per_formula_unit": 0.0, "dimensions_of_bonding": 3, "is_polar": false, "nearest_neighbours_Å": {"Mn–O": 1.94}, "neighbours": {"Mn1": "4 O at 2.04 Å [MnO₄ tetrahedron, angles 104 to 112°]", "Mn2": "6 O (4 at 1.94 and 2 at 2.30 Å) [MnO₆ octahedron, uneven bonds, angles 83 to 97°]", "O": "4 Mn (2 at 1.94, 1 at 2.04 and 1 at 2.30 Å)"}, "shortest_distances_of_other_pairs_Å": {"Mn–Mn": 2.89}, "lowest_mixture_of_other_formulas": [{"formula": "Mn2O3", "space_group": "Pbca", "share_of_atoms": 0.714, "formation_energy_eV_per_atom": -2.018, "structure_is_from": "the Materials Project"}, {"formula": "MnO", "space_group": "Fm-3m", "share_of_atoms": 0.286, "formation_energy_eV_per_atom": -1.97, "structure_is_from": "the Materials Project"}], "energy_above_that_mixture_meV_per_atom": -57}, "measured": ["Measured at 295 K: a = 5.769 Å and c = 9.460 Å (Baron et al., American Mineralogist 83, 786, 1998; COD 9001963). The relaxed volume is 0.6% larger. In the measured cell, the relaxed fractional coordinates put every atom within 0.02 Å of its measured place.", "The measured enthalpy of formation is −2.052 eV per atom, at 298 K, from a solid-state cell's emf, taken here to be of the form with space group I4_1/amd (Jacob et al., High Temperature Materials and Processes, 2011).", "The measured magnetic order is ferrimagnetic, at low temperature (quoted by Byrum et al., arXiv:1603.00843, 2016).", "The measured net moment is 1.85 μB per formula unit, the net moment of a spiral magnetic structure, on a single crystal (quoted by Kemei et al., arXiv:1407.2299, 2014).", "The measured ordered moment of its Mn atoms is 4.2 ± 0.1 μB, for Mn²⁺ on the tetrahedral site, the largest, at 10 K, by neutron diffraction, on a powder of the natural mineral (Baron et al., American Mineralogist, 1998).", "Another published value of the ordered moment of its Mn atoms is 4.65 μB, the largest, on the Mn²⁺ site, at 4.2 K, by neutron diffraction (quoted by Hirai et al., arXiv:1406.4486, 2014).", "The measured Curie temperature is 42 K, by magnetisation and heat capacity, on a single crystal (Byrum et al., arXiv:1603.00843, 2016).", "The measured Weiss temperature is −663 K, fitted between 500 and 600 K, from the magnetic susceptibility, on a polycrystal (Kemei et al., arXiv:1407.2299, 2014).", "The measured magnetocrystalline anisotropy constant is −1.6 MJ/m³, with c a hard axis, at 4.2 K, from static magnetic measurements, on a single crystal (Nielsen, Le Journal de Physique Colloques, 1971).", "The measured bulk modulus is 132.6 GPa, with its pressure derivative fixed at 4, by x-ray diffraction under pressure (Darul et al., Journal of Physical Chemistry C, 2013).", "The measured hardness is 5.45 GPa, a mean Vickers hardness, by microindentation, on a polished section of the mineral (Young, thesis, 1961).", "The measured heat capacity is 20.29 J/(K·mol of atoms), at 298 K (assessed by Robie and Hemingway, U.S. Geological Survey Bulletin 2131, 1995).", "The measured standard entropy is 23.44 J/(K·mol of atoms), at 298.15 K, by adiabatic calorimetry (Robie and Hemingway, Journal of Chemical Thermodynamics, 1985).", "The measured highest Raman-active phonon that isn't an LO mode is 660 cm⁻¹, at room temperature, by Raman scattering, on a single crystal (Kim et al., arXiv:1107.2329, 2011).", "The measured refractive index is 2.15, for light polarised along c, for lithium light, by the immersion method, on a natural crystal (Larsen, 1921).", "The measured refractive index is 2.46, for light polarised in the basal plane, for lithium light, by the immersion method, on a natural crystal (Larsen, 1921).", "A measured enthalpy of formation is usually for about 298 K, and from the elements in their standard states. It includes zero-point motion and the heat that the compound and its elements take up from 0 K, which a calculated formation energy leaves out.", "A real order can be non-collinear, or repeat over a longer distance than any of the few arrangements that are calculated.", "A measured moment includes the orbital part, which a calculation without spin–orbit coupling leaves out.", "An ordered moment that is measured by neutrons includes the orbital part, and in an antiferromagnet is lowered by zero-point fluctuations of the spins, while a calculated one is the spin within a sphere.", "Measured: density 4.8 g/cm³ (hausmannite, artificial oxide, specific gravity).", "Measured: density 4.9 g/cm³ (hausmannite).", "Measured: density 4.85 g/cm³ (native mineral).", "Measured: formation enthalpy -1387 kJ/mol (298 K).", "Measured: formation enthalpy -1387.8 kJ/mol (298 K).", "Measured: net moment 0.264 μB/atom (the net moment of a spiral magnetic structure, on a single crystal).", "Measured: saturation moment per atom 0.264 μB (body-centred tetragonal, 0 K).", "Measured: volume 11.25 Å³/atom (295 K, diffraction).", "Measured: volume 11.21 Å³/atom (diffraction)."], "structure": {"origin_choice": 2, "cell": {"a": 5.78, "c": 9.478}, "sites": [["Mn", "4a", 0, 0.75, 0.125], ["Mn", "8d", 0, 0, 0.5], ["O", "16h", 0, 0.0277, 0.258]], "relaxed_in": "r²SCAN+U (U = 1.7 eV on Mn)", "before_relaxation": {"source": "a measured one from the Crystallography Open Database", "space_group": "I4_1/amd", "origin_choice": 2, "cell": {"a": 5.769, "c": 9.46}, "sites": [["Mn", "4a", 0, 0.75, 0.125], ["Mn", "8d", 0, 0, 0.5], ["O", "16h", 0, 0.0277, 0.2592]]}}, "notes_on_the_results": {"notes": ["Through its 4 O, Mn1 shares corners with 12 Mn (Mn–O–Mn 120 to 124°). Through its 6 O, Mn2 shares edges with 6 Mn, and corners with 6 Mn (Mn–O–Mn 120 to 124°).", "Another structure of this formula, one built by analogy with a form of Fe₃O₄, in space group I4_1/a, lies 14 meV per atom above the crystal.", "The relaxed crystal is itself among the listed phases, and the Materials Project or the COD lists a sample in its space group.", "In its magnetic order, a distortion strains the crystal by up to 0.5% and shifts atoms by up to 0.02 Å, which is averaged out in the structure that is given.", "Occupations of the d shells' natural orbitals, out of 1 for each spin, with U = 1.7 eV on Mn: Mn1, majority 0.99 × 3, 0.98 × 2 and minority 0.08 × 2, 0.07, 0.04, 0.03; Mn2, majority 1.00 × 2, 0.99, 0.98, 0.47 and minority 0.25, 0.14, 0.09, 0.07, 0.06.", "The electrons with a U may settle in several states, and this is the lowest that a search found in this cell.", "The band gap is indirect, from a point near k = (0.38, 0.34, 0.49) to a point near k = (0.5, 0.5, 0.37). At their nearest, the two edges' k-points lie 0.23 Å⁻¹ apart. The least direct gap lies at a point near k = (0.5, 0.5, 0.4). Here k is in the reciprocal axes of the conventional cell."]}, "run_times": {"relaxation_and_ground_state": ["r²SCAN+U single point, 17 runs (14 atoms, spin-polarised): from 9 s (75 k-points) to 25 s (5×5×5 k-mesh, light settings) on 4 vCPUs (AMD EPYC), summing to 4.2 min.", "r²SCAN+U single point, 4 runs (spin-polarised): from 14 s to 19 s (both of those: 28 atoms, 64 k-points, light settings) on 16 vCPUs, summing to 64 s.", "r²SCAN+U search for the lowest filling of the orbitals, 2 runs (14 atoms, 16 k-points, spin-polarised, light settings): 10 to 25 s each on 4 vCPUs (AMD EPYC).", "r²SCAN+U relaxation, 3 runs (14 atoms, spin-polarised): from 12 s (5×5×5 k-mesh, 6 steps) to 21 s (75 k-points, 7 steps) on 16 vCPUs (AMD EPYC), summing to 46 s.", "r²SCAN+U single point with band energies, 3 runs (14 atoms, 245 k-points, spin-polarised): from 19 s (bands at 30 k-points) to 27 s (bands at 137 k-points) on 16 vCPUs (AMD EPYC), summing to 66 s.", "Together these used 66 vCPU-minutes."]}}